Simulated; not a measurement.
{"formula": "MgZnSe2", "space_group": "P-4m2", "property": "point defect", "of": {"defect": "Li on Mg's site"}, "method": {"name": "r²SCAN+rVV10 supercell at one k-point, searched from several starting structures in PBEsol, corrected for its size, and set against HSE06's band edges, with the energies of the states that are stable or nearly so from a larger supercell of 96 atoms", "program": "VASP 6.6.1, with our DFT code for the band edges and the permittivity, and pydefect 0.10.1 for the correction", "known_error": "Twenty-four acceptors' levels were 0.26 eV from measured ones on average, and mostly too deep, and localised holes were up to 0.8 eV too deep; formation energies were 0.5 eV off for Schottky and Frenkel pairs, nearly all in halides, and a like calculation of neutral oxygen vacancies was 0.8 eV off; those tests had no larger supercell, with which 21 acceptors' error fell from 0.22 to 0.16 eV."}, "notes": ["Charges from +3 to −1 were calculated, in a supercell of 48 atoms whose images lie 10.8 Å apart. There, at one mean-value k-point, away from Γ, VASP relaxed 18 defect structures with PBEsol, and then, with r²SCAN+rVV10, the best at each charge that the defect held. A relaxation stops, often at its first step in the second functional, once it is predicted to gain under 4 meV more in the first or 8 meV in the second, and that gain is counted. One that runs out of steps may have up to 50 meV left. The size correction (after Kumagai and Oba) uses a static permittivity of 7.8 to 8.1 by axis.", "The remaining notes are on the crystal's structure and ground state.", "The gap in r²SCAN+rVV10 is typically 20 to 30% too narrow, by our tests."], "caution": "Some of these results are doubtful; see the notes after them.", "values": {"host_band_gap_eV": 2.94, "stable_charges": [1, 0, -1], "transition_levels": [{"charges": "+1/0", "above_valence_band_eV": null, "below_conduction_band_eV": null}, {"charges": "0/-1", "above_valence_band_eV": 0.61, "below_conduction_band_eV": 2.33, "kind": "hole localised at the defect"}], "formation_energy_with_fermi_level_at_valence_band_top_eV": {"+1": 0.96, "0": 0.99, "-1": 1.6}, "formation_energy_with_fermi_level_in_mid_gap_eV": 0.13, "growth_for_these_energies": {"favours_the_defect": "most", "chemical_potentials_from_elements_at_0_K_eV": {"Li": -2.1, "Mg": -2.88}, "in_equilibrium_with": ["the phases into which the crystal would decompose, in its place", "solid ZnSe from the Materials Project", "solid Li₂Se from the Materials Project", "solid MgSe₂ from the Materials Project"]}, "unpaired_electrons": {"+1": 0, "0": 1, "-1": 0}, "capture_of_a_carrier": {"charge_before": 0, "captures": "electron", "zero_phonon_line_eV": 2.33, "relaxation_energy_eV": 0.47, "mean_phonon_energy_meV": 28, "huang_rhys_factor": 16.6, "classical_barrier_to_nonradiative_capture_eV": 1.87, "emission_peak_if_radiative_eV": 1.87, "emission_width_at_300_K_eV": 0.38}}, "structure": {"cell": {"a": 4.08, "c": 5.817}, "sites": [["Mg", "1a", 0, 0, 0], ["Zn", "1c", 0.5, 0.5, 0.5], ["Se", "2g", 0, 0.5, 0.2629]], "relaxed_in": "r²SCAN+rVV10", "starting_structure": "an ordered model of a disordered alloy, made by putting other elements into a structure from the Materials Project or the Crystallography Open Database and relaxing it with the learned potential PET-OMat"}, "ground_state": {"method": "r²SCAN+rVV10", "program": "our DFT code", "energy_above_hull_meV_per_atom": 30, "magnetic_order": "none"}, "notes_on_the_results": {"notes": ["Aligned by the mean electrostatic potential, HSE06's valence-band top lies 0.34 eV below r²SCAN+rVV10's, and its conduction-band bottom 0.18 eV above r²SCAN+rVV10's, whose gap is 2.42 eV with the supercell's settings. Unless it is said below, a deep level stays put while those edges move, so its depth changes by that edge's shift.", "With r²SCAN+rVV10, VASP also relaxed the states that are stable or nearly so in a larger supercell, of 96 atoms whose images lie 14.2 Å apart, and corrected them likewise. That changed their energies by −0.06 eV at +1, +0.05 eV at 0 with the hole trapped, +0.03 eV at 0 with the hole trapped in another way and −0.01 eV at −1. The results include those changes, while the structures, the relaxation that follows a capture and any other state's energy are the first cell's. Counting from the valence-band top, the first cell alone gave (0/−1) at 0.68 eV.", "The level (+1/0) isn't settled, since if the localised hole comes out too deep, it comes out too near the valence band. The crossing (+1/−1) doesn't depend on that, and lies 0.32 eV above the valence-band top. At the level (0/−1) the hole is localised on a single Se (one with 1 Li, 1 Mg and 2 Zn neighbours). Its energy is taken from the orbital that it empties, in the distorted cell with that orbital filled, since r²SCAN would spread it out, and moves with the valence-band top from r²SCAN to HSE06.", "At a charge of −1, it has 4 Se at 2.48 Å, where Mg had 4 Se at 2.55 Å. At a charge of +1, it has 4 Se at 2.36 to 2.49 Å, where Mg had 4 Se at 2.55 Å, and lies 0.4 Å off the site, and 2 Se atoms have moved 0.9 Å off their sites. At a charge of 0 the defect has the localised hole. 55% of its orbital is on one Se, with 17% in all on two more Se nearby. The first Se's 2 bonds to Zn, of 2.43 Å, lengthen by 0.07 Å, its bond to Li, of 2.48 Å, lengthens by 0.39 Å, and its bond to Mg, of 2.52 Å, lengthens by 0.10 Å. The Se moves 0.28 Å relative to those neighbours.", "These energies put the crystal 30 meV per atom above its competing phases of other formulas, which is within the functional's error, so it is taken as level with them, which narrows the chemical potentials' range or fixes them.", "At a charge of 0 the defect can capture an electron from the conduction-band bottom, which frees 2.33 eV. The atoms then move, by 3.5 amu^½ Å in mass-weighted distance, and give 0.47 eV to phonons, so the emission peaks at 1.87 eV. Of that relaxation, 0.12 eV is the correction for the cell's size, mostly for the ions' polarisation beyond it. The motion and its forces are only those within the cell. By the forces that set off that motion, the phonons' mean energy is 28 meV, and so the Huang–Rhys factor is 17. That makes the band 0.27 eV wide at half its height in the cold, and 0.38 eV at 300 K. The two states' parabolas cross 1.9 eV up, which is the classical barrier to capture without light. Any error in HSE06's gap passes into these energies. Stiff modes rule the phonons' mean energy, so the Huang–Rhys factor is a lower bound. In our tests in GaN, this method's emission peaks were 0.15 to 0.9 eV too low.", "These numbers aren't settled, and are only for information. Counted from the valence-band top, the runs put the level (+1/0) at 0.03 eV.", "With the Fermi level less than 1.34 eV below the conduction-band bottom its energy is below zero, so it would form until it had pushed the Fermi level back.", "The charge 0 is stable by only 0.29 eV, which is within this method's error, so it may not be stable at all. This Li has no valence electron left to give once the defect's charge is −1, so at +1 the further holes are on the host's atoms, some of which may have formed a new bond. Only the nearest neighbours are listed, so longer bonds may be left out. HSE06 often makes so wide a gap too narrow, by a few tenths of an eV or, in the widest, by over 2 eV, so levels may lie further from one edge or both than is given, and one just inside the true gap may be missed. The edges' error also passes into the formation energies of charged states, and of those with a shallow or localised carrier.", "The remaining notes are on the crystal's structure and ground state.", "Another structure of this formula, one from Alexandria in space group Pna2_1, lies 6 meV per atom below the crystal."]}, "run_times": {"this_property": ["Our DFT code, r²SCAN single point, 2 runs (4 atoms): 5 s (96 k-points) and 6 s (392 k-points) on 4 vCPUs (AMD EPYC).", "Our DFT code, r²SCAN single point with band energies, 3 runs (4 atoms): from 4 s (96 k-points, bands at 3 k-points) to 8 s (96 k-points, bands at 78 k-points) on 4 vCPUs (AMD EPYC), summing to 17 s.", "Our DFT code, HSE06 single point with band energies (4 atoms, 108 k-points, bands at 1 k-point): 15 s on 16 vCPUs (AMD EPYC).", "Our DFT code, r²SCAN DFPT Γ-point phonons, permittivity and Born charges with their ground state (4 atoms, 150 k-points, further k-points of its own for the field's response): 31 s on 4 vCPUs (AMD EPYC).", "pydefect, finite-size charge corrections, 27 runs: 2 to 4 s each on 4 vCPUs, summing to 59 s.", "Its runs, timed or not, include those on the perfect crystal, and any on an element, but not those behind its hull of competing phases."]}}